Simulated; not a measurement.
{"conductor": "Ni2Si (δ phase)", "space_group": "Pnma (62)", "shape": "a free-standing (010) film", "atoms_in_the_bare_cut's_repeat": "Ni4Si2", "nominal_thickness_nm_at_r²SCAN's_lattice": 0.18, "series": ["The (010) films of Ni2Si (δ phase)"], "about": "The ballistic conductance counts the channels that are open along the current, with the atoms at rest. It's the most that this perfect periodic structure could pass, with ideal contacts, and isn't a resistivity: a real line conducts far less once it's longer than a mean free path, and roughness can scatter its surface's states most.", "method": "Plane-wave PAW DFT in VASP, in r²SCAN, PBEsol and RPBE, at 450 eV, with the datasets Si and Ni, about 15 Å of vacuum and no dipole correction. The structure is r²SCAN's, and in PBEsol and RPBE it's scaled evenly to that method's own bulk volume, without being relaxed again. The self-consistent run, which gives the work function, has a Gaussian smearing of 0.06 eV, and k-points that span 60 Å or more. In its fixed potential we took the bands and their slopes at 558 k-points in r²SCAN, on a mesh that is 3 times as fine near the Fermi level. Our own script then continued each level linearly across its cell of that mesh, found the chemical potential at 300 K, and averaged the number of open channels over the electrons' energies. The bulk's values are calculated likewise, along the same direction. The nominal thickness is that of a layer that holds the conductor's atoms at the bulk's mean volume for an atom. The excess energy is at 0 K, over as much of the bulk crystal as its atoms make. 1 fΩ m² is 10⁻¹⁵ Ω m², and one quantum is 77.5 µS.", "structure_found_by": "It's a flat cut through the crystal. It keeps r²SCAN's bulk lattice along its plane, in the shortest repeat. PBEsol relaxed all its atoms, both as cut and from a shaken start with no symmetry. The shaken one ended no lower, to within 4 meV, so r²SCAN then relaxed the other. Longer repeats and other packings weren't searched, so it needn't be the lowest form, and a real film might reconstruct or break up. r²SCAN's relaxation has 0.1 eV of smearing, and k-points that span 40 Å or more. With those it also tried a start with parallel moments and one with mixed signs. The cell is 0.231 eV lower with moments, so it was relaxed again with them, and the other methods start from those. Each method's final run also started from larger moments, whose state is taken, with no further relaxation, if it's over 3 meV lower. Another magnetic order may be lower still.", "tests": "Our sums gave free electrons' exact conductance within 1% in one, two and three dimensions, but they can miscount at a node or a small gap, usually upwards, unless the mesh there is very fine. Several metals' bulk conductances are within about 1% of those that a second code, our DFT code, gave by another method, and CoSi's and CuAl2's within 3%. A finer mesh moved most tested bulks' by at most about 1%. In seven films, of Cu, Ru, Mo, NiAl, MoP, CoSi and NbAs, a cutoff of 600 eV, 5 Å more vacuum, denser k-points or a finer mesh for the bands moved r²SCAN's conductance by at most 1.1%, its excess energy by 0.4% and its work function by 0.03 eV (0.7%). ", "lab_check": "The conductance hasn't been checked against measurements. The work functions missed our check, on 24 clean faces of ten elements, in films of 1.5 nm or more, against Derry, Kern and Worth's recommended values (as arXiv:1902.07811 quotes them). On average r²SCAN's were 0.28 eV (5.9%) off, PBEsol's 0.20 eV (4.2%) and RPBE's 0.41 eV (8.7%), mostly too low, where our mark was 5%. Their changes between faces were 38 to 43% off, against a mark of 35%, though about 89% had the right sign.", "doubts": ["Some of these results are doubtful; see the notes after them."], "results": {"r²SCAN": {"ballistic_conductance_along": {"[100]": {"in_quanta_of_2e2_over_h_per_nm_of_width": 2.83, "per_area_of_the_cross_section_per_fOhm_m2": 1.19, "the_bulk's_per_fOhm_m2": 0.68, "over_the_bulk's": 1.74, "quanta_with_the_chemical_potential_shifted_by_eV": {"-0.2": 3.13, "-0.1": 2.88, "+0.1": 2.83, "+0.2": 2.84}, "percent_in_the_up_spin": 64, "conductivity_over_the_bulk's_if_all_states_had_one_lifetime": 2.76}, "[001]": {"in_quanta_of_2e2_over_h_per_nm_of_width": 2.01, "per_area_of_the_cross_section_per_fOhm_m2": 0.844, "the_bulk's_per_fOhm_m2": 0.604, "over_the_bulk's": 1.4, "quanta_with_the_chemical_potential_shifted_by_eV": {"-0.2": 2.3, "-0.1": 2.17, "+0.1": 1.92, "+0.2": 1.86}, "percent_in_the_up_spin": 67, "conductivity_over_the_bulk's_if_all_states_had_one_lifetime": 1.69}}, "density_of_states_at_the_chemical_potential_per_eV_and_atom_of_the_conductor": 0.438, "the_bulk's_density_of_states": 0.499, "work_function_eV": 5.19, "excess_energy_eV_per_atom": 1.456, "excess_energy_per_nominal_surface_J_m2": 2.02, "moments_in_the_atoms'_spheres_muB": {"least": -0.06, "most": 0.8, "sum": 1.44}}, "PBEsol": {"lengths_scaled_by": 0.9987, "ballistic_conductance_along": {"[100]": {"in_quanta_of_2e2_over_h_per_nm_of_width": 2.74, "per_area_of_the_cross_section_per_fOhm_m2": 1.15, "the_bulk's_per_fOhm_m2": 0.686, "over_the_bulk's": 1.67, "quanta_with_the_chemical_potential_shifted_by_eV": {"-0.2": 3.19, "-0.1": 3.09, "+0.1": 3.31, "+0.2": 3.68}, "percent_in_the_up_spin": 64, "conductivity_over_the_bulk's_if_all_states_had_one_lifetime": 1.86}, "[001]": {"in_quanta_of_2e2_over_h_per_nm_of_width": 2.63, "per_area_of_the_cross_section_per_fOhm_m2": 1.11, "the_bulk's_per_fOhm_m2": 0.612, "over_the_bulk's": 1.81, "quanta_with_the_chemical_potential_shifted_by_eV": {"-0.2": 1.98, "-0.1": 2.47, "+0.1": 3.13, "+0.2": 3.24}, "percent_in_the_up_spin": 60, "conductivity_over_the_bulk's_if_all_states_had_one_lifetime": 1.86}}, "density_of_states_at_the_chemical_potential_per_eV_and_atom_of_the_conductor": 0.759, "the_bulk's_density_of_states": 0.523, "work_function_eV": 5.24, "excess_energy_eV_per_atom": 1.572, "excess_energy_per_nominal_surface_J_m2": 2.19, "moments_in_the_atoms'_spheres_muB": {"least": -0.01, "most": 0.42, "sum": 0.86}}, "RPBE": {"lengths_scaled_by": 1.0194, "ballistic_conductance_along": {"[100]": {"in_quanta_of_2e2_over_h_per_nm_of_width": 2.66, "per_area_of_the_cross_section_per_fOhm_m2": 1.09, "the_bulk's_per_fOhm_m2": 0.659, "over_the_bulk's": 1.66, "quanta_with_the_chemical_potential_shifted_by_eV": {"-0.2": 3.56, "-0.1": 3.01, "+0.1": 3.08, "+0.2": 3.41}, "percent_in_the_up_spin": 66, "conductivity_over_the_bulk's_if_all_states_had_one_lifetime": 2.07}, "[001]": {"in_quanta_of_2e2_over_h_per_nm_of_width": 2.51, "per_area_of_the_cross_section_per_fOhm_m2": 1.03, "the_bulk's_per_fOhm_m2": 0.589, "over_the_bulk's": 1.75, "quanta_with_the_chemical_potential_shifted_by_eV": {"-0.2": 2.19, "-0.1": 2.32, "+0.1": 3.0, "+0.2": 3.1}, "percent_in_the_up_spin": 62, "conductivity_over_the_bulk's_if_all_states_had_one_lifetime": 1.98}}, "density_of_states_at_the_chemical_potential_per_eV_and_atom_of_the_conductor": 0.738, "the_bulk's_density_of_states": 0.561, "work_function_eV": 4.97, "excess_energy_eV_per_atom": 1.235, "excess_energy_per_nominal_surface_J_m2": 1.65, "moments_in_the_atoms'_spheres_muB": {"least": -0.01, "most": 0.53, "sum": 1.1}}}, "agreement_on_the_conductance_per_area": {"[100]": {"range_across_methods_as_percent_of_their_mean": 8, "it_is": "above the bulk's in every method"}, "[001]": {"range_across_methods_as_percent_of_their_mean": 26, "it_is": "above the bulk's in every method"}}, "inside_the_film": {"about": "In r²SCAN. The shares of the conductance along [100] weigh each state by its projections on the atoms' spheres, which favour d orbitals.", "layers": 1, "percent_of_the_conductance_by_layer_from_the_top": [["Ni4Si2", 100.0]]}, "structure_in_r²SCAN": {"repeat_A": [[4.9354, 0.0, 0.0], [0.0, 7.0085, 0.0]], "currents'_directions": {"[100]": [1.0, 0.0, 0.0], "[001]": [0.0, -1.0, 0.0]}, "atoms_A": [["Ni", 6.295, -0.942, 7.5], ["Ni", 3.828, 4.446, 7.5], ["Ni", 7.531, 1.753, 7.5], ["Ni", 5.063, 1.751, 7.5], ["Si", 6.295, 3.815, 7.5], ["Si", 3.827, -0.311, 7.5]], "their_moments_muB": [-0.05, -0.05, 0.8, 0.8, -0.02, -0.02]}, "notes_on_the_results": {"doubts": ["It has moments in r²SCAN, unlike the bulk in these runs. r²SCAN tends to overestimate a metal's moments, so they may be too large or spurious."]}, "run_times": ["r²SCAN relaxation of a bulk crystal, in VASP, 2 runs (12 atoms): 238 to 908 s each on 16 vCPUs (AMD EPYC, Intel Xeon).", "r²SCAN bands of a bulk crystal, in VASP (12 atoms): 1,450 s on 32 vCPUs (AMD EPYC).", "PBEsol relaxation of a bulk crystal, in VASP, 2 runs (12 atoms): 142 to 375 s each on 16 vCPUs (AMD EPYC, Intel Xeon).", "PBEsol bands of a bulk crystal, in VASP (12 atoms): 444 s on 32 vCPUs (AMD EPYC).", "RPBE relaxation of a bulk crystal, in VASP, which ended unfinished (12 atoms): 739 s on 16 vCPUs (Intel Xeon).", "RPBE relaxation of a bulk crystal, in VASP (12 atoms): 558 s on 16 vCPUs (AMD EPYC).", "RPBE bands of a bulk crystal, in VASP (12 atoms): 867 s on 32 vCPUs (AMD EPYC).", "PBEsol relaxation of a film, in VASP, 2 runs (6 atoms): 363 to 474 s each on 16 vCPUs (AMD EPYC).", "r²SCAN relaxation of a film, in VASP, 2 runs (6 atoms): 147 to 885 s each on 16 vCPUs (AMD EPYC).", "r²SCAN single point of a film, in VASP, 3 runs (6 atoms): 271 to 1,038 s each on 16 vCPUs (AMD EPYC).", "r²SCAN bands of a film, in VASP (6 atoms): 4,618 s on 16 vCPUs (AMD EPYC).", "r²SCAN single point of a bulk crystal, in VASP (12 atoms): 1,104 s on 16 vCPUs (AMD EPYC).", "PBEsol bands of a film, in VASP (6 atoms): 2,583 s on 16 vCPUs (AMD EPYC).", "PBEsol single point of a film, in VASP (6 atoms): 242 s on 16 vCPUs (AMD EPYC).", "PBEsol single point of a bulk crystal, in VASP (12 atoms): 334 s on 16 vCPUs (AMD EPYC).", "RPBE bands of a film, in VASP (6 atoms): 1,418 s on 16 vCPUs (AMD EPYC).", "RPBE single point of a film, in VASP (6 atoms): 211 s on 16 vCPUs (AMD EPYC).", "RPBE single point of a bulk crystal, in VASP (12 atoms): 287 s on 16 vCPUs (AMD EPYC)."]}